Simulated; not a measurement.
{"material": "amorphous La₄₉Al₂₈Zr₂₃ oxide", "family": "amorphous high-κ oxides", "design": {"base": "La", "second": "Al", "second_percent": 28, "third": "Zr", "third_percent": 23, "fourth": null, "fourth_percent": 0, "nitrogen": 0}, "nominal_atomic_percent": {"Al": 10.71, "La": 18.74, "O": 61.76, "Zr": 8.8}, "method": "One cell of this glass, which learned potentials quenched from the melt and DFT then relaxed. One cell's values scatter about the glass's. Springs kept the hot anions from pairing. So fast a quench leaves more disorder than a real glass has, and the composition may really crystallise or unmix. VASP then calculated the cells in r²SCAN+rVV10 at one k-point, without spin. A cell counts as relaxed if no force is over 0.15 eV/Å. A learned potential proposes how the ions follow a strain or a field, and directions in which it slides are pinned. That can leave one cell's modulus a fifth too high. The moduli are Voigt's averages, an upper bound. Neighbours are counted within 1.32 times the cation's usual distance to its three nearest anions, and their means are over the cations. The mean bond length averages each kind of bond's median. The formation energy is from the elements' crystals and molecules, whose runs had their own cutoff and k-meshes, with no correction. The electrons' responses are plain r²SCAN's. The spectrum is of independent electrons on a finer mesh, with the empty bands raised by HSE06's shift. Tauc's line is fitted where α is 30,000 to 200,000 per cm, and no gap is given where it ends well below the cells' lowest transitions. The index is at 633 nm, from ε∞ in a finite field, with that spectrum's dispersion.", "check_against_measurements": {"summary": "Against measurements on dense films and bulk glasses of oxides and oxynitrides, this method's mean error, and its root-mean-square error in a change, were: density 1% low and 5% (45 cases); Young's modulus 18% low and 21% (29 cases); index 1% high and 3% (34 cases); dielectric constant κ 3% low and 37% (76 cases); Tauc gap 13% low and 23% (31 cases, and 1 with no value). Over amorphous materials of all sorts, they were 1% high and 2% for 50 bond lengths, and 1% high and 13% for 53 coordination numbers. No formation energy or thermal conductivity was compared.", "properties": {"density": {"bar": "met", "least_change_taken_as_resolved": "12%"}, "Young's modulus": {"bar": "missed, with an error in a change of 21% (23% among films), against a bar of 11% and 64% for predicting no change", "least_change_taken_as_resolved": "26%"}, "refractive index": {"bar": "missed, with an error in a change of 4.1% among films, against a bar of 3.5% and 19% for predicting no change", "least_change_taken_as_resolved": "7%"}, "dielectric constant κ": {"bar": "missed, with an error in a change of 37% (45% among films), against a bar of 15% and 90% for predicting no change", "least_change_taken_as_resolved": "57%"}, "Tauc gap": {"bar": "missed, with an error in a change of 23%, against a bar of 9% and 39% for predicting no change", "least_change_taken_as_resolved": "26%"}, "mean bond length": {"bar": "missed, with an error in a change of 2.7% among films, against a bar of 2% and 22% for predicting no change", "least_change_taken_as_resolved": "4%"}, "mean coordination number": {"bar": "missed, with an error in a change of 13% (15% among films), against a bar of 10% and 69% for predicting no change", "least_change_taken_as_resolved": "17%"}}}, "known_limit": "In the comparison with measurements, five of nine films with much La or Zr had a calculated κ of 1.6 to 1.8 times the measured one, though two of LaLuO₃ had a third too little. So a rise in κ that comes from adding either may not be real.", "atoms_in_the_cell": {"Al": 11, "La": 19, "O": 63, "Zr": 9}, "density_g_per_cm3": 5.25, "youngs_modulus_gpa": 81.868, "mean_coordination": 5.821, "mean_bond_length_angstrom": 2.244, "formation_energy_ev_per_atom": -3.584, "bulk_modulus_gpa": 81.479, "shear_modulus_gpa": 30.719, "failures": [], "structure_from_the_learned_potential": {"cubic_cell_side_angstrom": 11.477, "positions_angstrom": {"Al": [[6.459, 7.454, 7.539], [5.988, 2.584, 5.055], [7.099, 9.472, 5.441], [2.001, 6.979, 4.976], [3.331, 10.076, 1.626], [8.666, 2.267, 11.112], [9.357, 8.415, 7.149], [11.476, 10.537, 8.078], [5.023, 0.3, 6.315], [10.389, 10.584, 5.269], [1.501, 9.932, 4.21]], "La": [[5.79, 3.171, 8.546], [11.231, 2.421, 8.944], [8.046, 0.304, 8.142], [6.359, 4.343, 1.458], [7.089, 8.386, 2.162], [2.815, 4.356, 6.656], [3.302, 9.219, 7.4], [3.551, 2.046, 3.067], [4.958, 9.208, 10.695], [5.844, 5.659, 4.838], [10.924, 8.306, 2.097], [2.904, 3.507, 11.146], [8.181, 0.543, 3.0], [3.26, 6.923, 1.93], [8.737, 4.904, 8.003], [0.654, 4.294, 2.317], [10.019, 5.972, 4.521], [5.715, 0.983, 0.134], [0.742, 0.367, 0.87]], "O": [[7.358, 10.836, 0.983], [4.356, 10.704, 9.142], [4.758, 2.744, 1.079], [10.489, 3.712, 4.022], [11.169, 4.968, 8.589], [1.941, 9.558, 2.542], [9.957, 1.067, 11.321], [9.762, 0.636, 4.769], [4.297, 1.928, 9.859], [11.26, 9.844, 11.201], [11.333, 2.319, 6.461], [3.809, 7.117, 10.97], [5.876, 10.249, 6.413], [10.344, 0.254, 8.602], [3.719, 4.748, 8.865], [5.014, 1.142, 4.785], [8.888, 2.606, 7.544], [6.69, 7.774, 5.821], [1.871, 0.177, 4.253], [8.732, 5.972, 10.097], [8.203, 10.011, 9.874], [8.994, 8.513, 0.595], [6.558, 7.52, 10.879], [8.513, 4.64, 5.668], [7.992, 8.029, 8.16], [1.595, 10.463, 8.785], [5.206, 3.714, 6.237], [7.686, 2.352, 1.11], [9.957, 6.822, 6.78], [10.804, 8.909, 7.978], [1.252, 6.226, 6.392], [7.644, 2.082, 4.817], [8.886, 9.731, 6.066], [5.758, 4.585, 10.669], [1.585, 2.242, 1.732], [4.668, 8.941, 1.629], [0.268, 10.947, 6.378], [11.246, 9.47, 4.243], [1.009, 6.59, 3.569], [10.032, 10.803, 1.978], [7.413, 1.683, 9.951], [0.693, 4.178, 11.231], [5.047, 7.943, 8.458], [2.286, 2.865, 4.975], [2.676, 9.894, 11.431], [1.266, 7.465, 0.728], [3.303, 0.128, 6.815], [3.929, 0.209, 1.617], [7.206, 10.019, 3.821], [8.935, 7.494, 3.31], [1.906, 7.761, 8.757], [6.386, 5.744, 7.982], [3.561, 6.13, 4.977], [11.064, 7.228, 10.068], [5.818, 6.376, 2.623], [5.674, 3.604, 3.619], [2.308, 8.716, 5.24], [1.579, 1.4, 10.38], [9.533, 3.576, 10.364], [6.04, 1.302, 7.326], [2.118, 2.208, 7.811], [10.418, 5.691, 1.395], [2.935, 4.744, 1.708]], "Zr": [[8.373, 7.895, 10.27], [9.513, 2.663, 5.485], [0.221, 6.842, 8.066], [10.593, 5.357, 10.932], [4.947, 6.102, 9.705], [1.264, 8.585, 10.61], [9.235, 10.621, 0.084], [1.523, 1.271, 5.94], [2.915, 0.673, 8.997]]}}, "structure_relaxed_by_dft": {"cubic_cell_side_angstrom": 11.465, "positions_angstrom": {"Al": [[6.47, 7.455, 7.521], [5.98, 2.547, 5.091], [7.104, 9.467, 5.428], [2.007, 6.97, 4.985], [3.322, 10.075, 1.597], [8.648, 2.253, 11.099], [9.36, 8.406, 7.105], [11.451, 10.528, 8.069], [5.008, 0.274, 6.293], [10.386, 10.591, 5.238], [1.519, 9.92, 4.193]], "La": [[5.811, 3.167, 8.552], [11.211, 2.414, 8.967], [8.012, 0.275, 8.095], [6.361, 4.337, 1.471], [7.088, 8.387, 2.158], [2.821, 4.352, 6.672], [3.276, 9.192, 7.412], [3.534, 2.076, 3.072], [5.049, 9.187, 10.691], [5.848, 5.637, 4.856], [10.905, 8.326, 2.083], [2.909, 3.523, 11.131], [8.148, 0.546, 2.989], [3.275, 6.93, 1.937], [8.735, 4.91, 7.967], [0.645, 4.315, 2.312], [9.992, 5.965, 4.492], [5.682, 0.99, 0.143], [0.756, 0.375, 0.899]], "O": [[7.309, 10.818, 0.951], [4.377, 10.692, 9.171], [4.758, 2.753, 1.1], [10.47, 3.704, 4.004], [11.159, 4.968, 8.596], [1.933, 9.545, 2.517], [9.957, 1.078, 11.333], [9.796, 0.659, 4.715], [4.302, 1.929, 9.84], [11.231, 9.843, 11.215], [11.299, 2.334, 6.47], [3.864, 7.074, 11.005], [5.914, 10.242, 6.439], [10.306, 0.235, 8.623], [3.73, 4.738, 8.869], [4.988, 1.118, 4.761], [8.84, 2.602, 7.537], [6.712, 7.766, 5.799], [1.877, 0.177, 4.256], [8.694, 5.923, 10.073], [8.163, 9.991, 9.853], [8.973, 8.522, 0.593], [6.606, 7.483, 10.793], [8.473, 4.63, 5.628], [8.014, 8.007, 8.13], [1.58, 10.453, 8.784], [5.177, 3.707, 6.237], [7.684, 2.347, 1.119], [9.968, 6.807, 6.748], [10.805, 8.896, 7.944], [1.281, 6.242, 6.419], [7.629, 2.012, 4.851], [8.885, 9.745, 6.046], [5.787, 4.557, 10.654], [1.546, 2.261, 1.762], [4.682, 8.974, 1.629], [0.247, 10.964, 6.378], [11.254, 9.463, 4.237], [1.005, 6.579, 3.586], [9.974, 10.786, 1.983], [7.407, 1.628, 9.951], [0.689, 4.172, 11.199], [5.039, 7.925, 8.428], [2.263, 2.882, 4.981], [2.675, 9.866, 11.397], [1.244, 7.434, 0.712], [3.305, 0.098, 6.825], [3.828, 0.249, 1.58], [7.181, 10.028, 3.812], [8.925, 7.502, 3.307], [1.892, 7.751, 8.791], [6.389, 5.736, 7.935], [3.572, 6.137, 4.989], [10.945, 7.259, 10.054], [5.82, 6.375, 2.627], [5.718, 3.584, 3.643], [2.326, 8.711, 5.231], [1.583, 1.398, 10.385], [9.512, 3.56, 10.347], [6.022, 1.328, 7.256], [2.105, 2.18, 7.801], [10.368, 5.669, 1.39], [2.939, 4.746, 1.725]], "Zr": [[8.462, 7.873, 10.227], [9.491, 2.658, 5.472], [0.215, 6.836, 8.064], [10.562, 5.342, 10.909], [4.982, 6.098, 9.704], [1.249, 8.597, 10.607], [9.211, 10.623, 0.063], [1.502, 1.282, 5.935], [2.914, 0.661, 9.004]]}}, "run_times": ["melt and quench on the learned potential PET-MAD-S 1.6 (with VASP's single points, to correct its pressure), 6 runs (102 atoms): 8,318 to 8,882 s each on 4 vCPUs (AMD EPYC).", "r²SCAN+rVV10 relaxation in VASP, 6 runs (102 atoms): 332 to 1,400 s each on 16 vCPUs (AMD EPYC, Intel Xeon).", "r²SCAN response to a field in VASP, 4 runs (102 atoms): 1,962 to 3,573 s each on 16 vCPUs (AMD EPYC, Intel Xeon).", "r²SCAN+rVV10 force constants in VASP, 4 runs (102 atoms): 772 to 1,973 s each on 16 vCPUs (AMD EPYC, Intel Xeon).", "r²SCAN+rVV10 elastic constants in VASP, 6 runs (102 atoms): 1,376 to 2,970 s each on 16 vCPUs (AMD EPYC, Intel Xeon).", "HSE06 levels in VASP, 4 runs (102 atoms): 460 to 773 s each on 16 vCPUs (AMD EPYC).", "r²SCAN optical spectrum in VASP, 4 runs (102 atoms): 865 to 1,169 s each on 16 vCPUs (Intel Xeon)."]}